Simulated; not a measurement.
{"formula": "La3FeC4", "space_group": "C2/m", "property": "magnetic ground state among collinear orders", "method": {"name": "r²SCAN", "program": "dft", "known_error": "On metals of V to Ni other than oxides and halides in our tests, it told rightly whether a magnet has a net moment or is an antiferromagnet in 82 of 96, made strong magnets' net moments 14% too large on average, and gave moments to 13 of 22 that have no magnetic order. Its competing phases and elements may have used any of our builds. Put on one zero, their energies agreed within 0.13 meV per atom in nine of ten, but about one magnetic run in fifty ended in another state."}, "notes": ["The moments are spins alone, and a site's is that within a sphere whose radius is about 0.4 of its atom's shortest bond.", "A label such as La1 counts that element's sites, in the structure's order.", "Moments that are too large can reverse the polarisation's sign, as they do in iron.", "r²SCAN puts the magnetic metals Cr, Fe and Co too low in energy beside many of their compounds, so one that has been made can seem unstable, most of all where that element is among its competing phases.", "In our tests r²SCAN made most magnetic metals' net moments too large, a few by over half. A weak moment can be several times too large, and even a large one may not be real."], "caution": "Some of these results are doubtful; see the notes after them.", "values": {"magnetic_order": "ferromagnetic", "kind_of_order_is_decided_in_this_method": false, "net_moment_μB_per_formula_unit": 0.76, "magnetisation_T": 0.064, "site_moments_μB": {"La1": -0.09, "Fe": 1.11}, "spin_polarisation_at_fermi_level_percent": -26, "list_of_orders": [{"order": "parallel spins", "energy_meV_per_magnetic_atom": 0}, {"order": "spins opposed in none of the Fe–Fe pairs at 3.80 Å, all at 4.50 Å and none at 8.43 Å", "energy_meV_per_magnetic_atom": 3.2}, {"order": "spins opposed in none of the Fe–Fe pairs at 3.80 Å, half at 4.50 Å and half at 8.43 Å", "energy_meV_per_magnetic_atom": 7.2}, {"order": "spins opposed in none of the Fe–Fe pairs at 3.80 Å, none at 4.50 Å and all at 8.43 Å", "energy_meV_per_magnetic_atom": 12.9}, {"order": "spins opposed in all of the Fe–Fe pairs at 3.80 Å, none at 4.50 Å and half at 8.43 Å", "energy_meV_per_magnetic_atom": 86}]}, "structure": {"cell": {"a": 16.426, "b": 3.794, "c": 4.501, "beta": 99.48}, "sites": [["La", "2a", 0, 0, 0], ["La", "4i", 0.1742, 0, 0.7122], ["Fe", "2d", 0, 0.5, 0.5], ["C", "4i", 0.3352, 0, 0.7753], ["C", "4i", 0.4049, 0, 0.6582]], "relaxed_in": "r²SCAN", "starting_structure": "a calculated one from the Open Quantum Materials Database"}, "ground_state": {"method": "r²SCAN", "program": "dft", "energy_above_hull_meV_per_atom": 38}, "notes_on_the_results": {"notes": ["By their coarse meshes of k-points, the list's energies can be several meV off.", "The polarisation is averaged over about 0.1 eV, and is negative since it favours the minority spin.", "The crystal's relaxation began in space group P-1 with 8 atoms in the primitive cell, and ended within 0.03 Å of the higher symmetry of space group C2/m.", "The magnetic order is undecided, since the lowest states are too close to rank with confidence. One of them has opposed spins and no net moment, and the values are for another.", "No state is clearly lower than this one, of those found from 12 collinear starts. The list's distances and energies, per Fe, are from rougher runs with fewer k-points, on the structure relaxed from parallel spins. With the two compared states relaxed and with the full k-points, the best other state lies 0.1 meV per Fe lower. That is so slight that parallel spins are shown by convention. The list leaves out further states, from +21 up."]}}